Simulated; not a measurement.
{"reaction": "[SbCl₃(OH)]⁻ + Cl⁻ + H⁺ ⇌ [SbCl₄(H₂O)]⁻", "what": "Exchange of hydroxide, oxide or water for Cl⁻, and a proton, to give Sb(III) with 4 × chloride, at a net charge of −1", "ligand": {"name": "chloride", "as_a_neutral_molecule": "HCl", "SMILES_without_its_movable_protons,_and_with_its_donors_numbered": "[Cl-:1]"}, "about": "An equilibrium in water at 25 °C and infinite dilution, of the sort that decides what wet etches, cleans and polishes dissolve and keep in solution. A complex here has one central atom, and is given in its lowest form found, with whatever number of bound waters that has. Ions and ligands are crossed to fill series, so many of these species would really precipitate, polymerise or react further, or form too slowly to be seen, and none of that is considered.", "series": ["Exchange of hydroxide, oxide or water for Cl⁻, and a proton, to give M(III) with 4 × chloride, at a net charge of −1", "Exchange of hydroxide, oxide or water for L, with a charge of −1, and a proton, to give Sb(III) with 4 × L, at a net charge of −1", "Exchange of hydroxide, oxide or water for Cl⁻, and a proton, to give Sb(III) with n × chloride, at a net charge of −1", "Exchange of hydroxide, oxide or water for Cl⁻, and a proton, to give Sb(III) with 4 × chloride, at a net charge of q"], "method": {"solvent": "There are two models of the water, both inside a continuum. The fuller one gives each solute 12 explicit outer waters, beyond any that are bound to its centre. The other has no outer waters. The continuum has no hydrogen bonds, and hydrates small or highly charged ions too weakly, so without outer waters a reaction that neutralises charge is often too favourable by many powers of ten.", "structures": "The learned potential OrbMol-v2, with a cheap continuum and corrections from DFT, searched the number of bound waters, the donors, the protons' places, the shape and the conformation. The lowest forms were then relaxed in B3LYP-D4 by PySCF, in C-PCM water with SMD's radii, with def2-SVP on H to F, def2-TZVP on heavier atoms (less the main groups' f functions), and diffuse functions on N, chalcogens and halogens. They were ranked by their free energy in ωB97M-V, the main method, less 8 kJ/mol for each bound water, which is our estimate of its gain from outer waters. The lowest was given outer waters, as were any close second and any likely form with one or two more bound waters, which may last only among outer ones. The lowest of those was then taken, by that method and the potential's vibrations, or by DFT's own where those were in doubt. It's used in every method. The model with no outer waters uses the form from which that cluster was begun, which needn't be its own lowest. Except under its clusters, a species is described below as it is with no outer waters.", "outer_waters": "The learned potential searched about 250 arrangements of the outer waters on that form, and B3LYP-D4 relaxed the whole of the likeliest cluster in which the solute keeps its protons and ligands. Its vibrations are from one-sided differences of DFT's forces, less the potential's estimate of their anharmonic error. A solute X has the chemical potential of X(H₂O)₁₂, less that of (H₂O)₁₂ at a twelfth of the liquid's concentration. One minimum so stands for the liquid's many arrangements. Bound waters may come off as it relaxes, which leaves more than 12 outer ones, and those further ones are subtracted at water's own chemical potential. The solute's conformation isn't searched again among the waters, so it may keep an inner hydrogen bond that they would really open. A free ligand, or an ion with only water's ligands, usually has the mean of two or three independent searches. Any CCSD(T) value with outer waters is ωB97M-V's, plus what CCSD(T) changes in the reaction without them, in which each proton is for this counted as H₃O⁺ less H₂O. There is none if a species has another form among the waters.", "free_energies": "All methods share the terms for nuclear motion: a rigid rotor with B3LYP-D4's unscaled harmonic vibrations, from differences of its forces, with Grimme's free-rotor entropy for modes under about 100 cm⁻¹. Small imaginary wavenumbers, which waters' nearly free turns often give, count as real. The terms include the spin's multiplicity and the symmetry number, which for a complex and its clusters is that of its donors on the nearest ideal polyhedron, halved if it's chiral and its ligand isn't. A linear complex has the whole molecule's, if that is larger. Other forms, conformers and orbital degeneracy aren't counted. Solutes are at 1 mol/L, and water is the pure liquid.", "energies": "Final energies are single points by PySCF, in the def2-TZVPD basis with density fitting, in SMD's continuum of water at 25 °C, with SMD18's radii for Br and I and at least 2 Å for each metal. Elements past Kr have def2's scalar-relativistic core potentials, and there is no other relativity, no spin–orbit coupling and no counterpoise correction. The second continuum is C-PCM, with 1.2 times the van der Waals radii (1.32 Å for H, and at least 2.4 Å for metals) and no surface tensions. The values in a vacuum are on the same structures. There most ions with two or more negative charges don't bind their last electrons, which only the basis holds in. CCSD(T) is a composite estimate of its basis limit in a vacuum, with ωB97M-V's solvation energy added: Hartree–Fock in quadruple zeta, MP2's correlation extrapolated from triple and quadruple zeta (both by PySCF), and Psi4's DLPNO-CCSD(T) less its local MP2 in triple zeta, with its normal cut-offs, but for a tight one on pairs and looser ones on triples. The bases are jun-cc-pV(n+d)Z for H, B to F and Al to Cl, cc-pwCVnZ for the d block, and aug-cc-pwCVnZ less its highest diffuse shell for the heavier p block, with core potentials from Cu on. The d block's outer cores and the heavier p block's d shells are correlated, and other cores are frozen. On 14 small reactions of ours, the local approximation was 0.014 eV (0.6% of their mean size) from canonical CCSD(T) on average, and at most 0.04 eV (3%), and bound every complex a little too weakly.", "water": "With outer waters, a water molecule's chemical potential is the step from (H₂O)₁₂ to (H₂O)₁₃, by the means of about 16 searches of each. Without them, it's that of one molecule in the continuum, at 55.34 mol/L.", "protons": "With outer waters, the proton's chemical potential is calculated, as the step from (H₂O)₁₂ to H⁺(H₂O)₁₂. Without them it isn't calculated: its hydration free energy is −1112.5 kJ/mol, which Tissandier and colleagues derived from measurements (as given by Kelly, Cramer and Truhlar, J. Phys. Chem. B 111, 408).", "properties": "Charges, spins and Wiberg's bond orders are of ωB97M-V's orbitals in SMD, in intrinsic atomic orbitals that are built on the free atoms' Hartree–Fock orbitals. The frontier levels are that calculation's too, where the lowest empty one is often a diffuse state, and the dipole is about the centre of mass.", "tests": "Of 464 species that were searched again with twice the starts, 13 came out over 14 kJ/mol lower with outer waters, which is 2.5 powers of ten in a constant, and 13 as much higher. The largest fall was 25 kJ/mol. Of 925 searches of outer waters on ions that had several, 1 ended over 25 kJ/mol above their middle one, or the lower of two. Such a stray is left out, but wouldn't be noticed in a complex with a ligand, which nearly always has only one. In 189 reactions with no outer waters, ωB97M-V/def2-QZVPPD was 2.9 kJ/mol from the main method on average (4.2% of their free energies' mean size). In 189 reactions with no outer waters, ωB97M-V by Psi4 was 0.9 kJ/mol from the main method on average (1.3% of their free energies' mean size).", "runs": "The runs below include those on rival forms, whose warnings needn't apply to the forms that are used."}, "results": [{"model": "with 12 outer waters", "equation": "[SbCl₃(OH)]⁻ + Cl⁻ + H⁺ ⇌ [SbCl₄(H₂O)]⁻", "known_error": "We found too few measured constants of this sort to check it. As a rough guide, this is the check of our binding constants. Against 553 binding constants that were measured, or follow from measured constants, ωB97M-V's values with 12 outer waters were 2.5 powers of ten off on average (50% of their mean size), with a mean error of +1.8.", "scatter": "Independent searches of one solute's outer waters scatter by about 6 kJ/mol, which here is a standard deviation of about 1.5 in the value.", "log₁₀ K of exchange": {"ωB97M-V": -2.1, "PBE0-D3(BJ)": -3.7, "r²SCAN-D4": -4.6, "CCSD(T)": -1.1}, "agreement": "The 4 methods agree in sign, and span 3.5, or 167% of ωB97M-V's value. They share the structures and the model of the water, whose errors aren't in that spread."}, {"model": "with no outer waters", "equation": "[SbCl₃(OH)]⁻ + Cl⁻ + H⁺ ⇌ [SbCl₄(H₂O)]⁻", "known_error": "We found too few measured constants of this sort to check it. As a rough guide, this is the check of our binding constants. Against 553 binding constants that were measured, or follow from measured constants, ωB97M-V's values with no outer waters were 9.3 powers of ten off on average (185% of their mean size), with a mean error of +9.3.", "log₁₀ K of exchange": {"ωB97M-V": 2.4, "PBE0-D3(BJ)": 6.5, "r²SCAN-D4": 5.1, "LC-ωPBE-D3(BJ)": 4.9, "CCSD(T)": 5.0}, "agreement": "The 5 methods agree in sign, and span 4.1, or 171% of ωB97M-V's value. They share the structures and the model of the water, whose errors aren't in that spread.", "in_another_continuum": {"ωB97M-V in C-PCM": -0.4}}], "free_energy's_parts_kJ_per_mol": {"ωB97M-V energy in a vacuum": -1440.1, "ωB97M-V SMD solvation": 246.5, "the protons' cited hydration": 1112.5, "B3LYP-D4 nuclear motion, with spin and symmetry": 67.5, "total with no outer waters": -13.7, "ωB97M-V change to the model with outer waters": 25.5, "total with 12 outer waters": 11.9}, "species": [{"species": "[SbCl₃(OH)]⁻", "spin": "singlet", "coordination_number": 4, "shape": "seesaw", "opposite_each_other": ["Cl and Cl"], "bonds_to_the_centre": [{"donor": "Cl", "B3LYP-D4_lengths_Å": [2.466, 2.608, 2.678], "ωB97M-V_bond_orders": [0.72, 0.52, 0.45]}, {"donor": "OH", "B3LYP-D4_lengths_Å": [2.016], "ωB97M-V_bond_orders": [0.72]}], "ωB97M-V_charges_e": {"Sb": 1.34, "Cl, on average": -0.6, "OH": -0.53}, "most_positive_proton": {"on": "O", "ωB97M-V_charge_e": 0.391, "B3LYP-D4_bond_length_Å": 0.974}, "ωB97M-V_levels_eV": {"highest filled": -8.949, "lowest empty": 0.48}, "ωB97M-V_dipole_D": 3.87, "ωB97M-V_SMD_solvation_energy_kJ_per_mol": -210.3, "CCSD_T1_diagnostic": 0.0137, "B3LYP-D4_zero_point_energy_kJ_per_mol": 40.4, "symmetry_number": 1, "searched": {"relaxations by the learned potential": 352, "constitutions ranked by DFT": 8, "forms that DFT began to relax": 9}, "other_forms": [{"form": "[SbCl₃(OH)(H₂O)]⁻", "spin": "singlet", "shape": "square pyramidal", "donors": {"Cl": 3, "H₂O": 1, "OH": 1}, "free_energy_above_it_with_no_outer_waters_kJ_per_mol": {"ωB97M-V": 10.9, "PBE0-D3(BJ)": 11.2, "r²SCAN-D4": 8.6, "LC-ωPBE-D3(BJ)": 13.9}}], "forms_compared_with_outer_waters": {"about": "Each is from its own search, and as DFT left it. Their free energies are by ωB97M-V and the learned potential's vibrations, and are unsure by about 10 kJ/mol. ", "forms": [{"form": "[SbCl₃(OH)]⁻", "spin": "singlet", "shape": "seesaw", "donors": {"Cl": 3, "OH": 1}, "free_energy_kJ_per_mol": 0}, {"form": "[SbCl₃(OH)(H₂O)]⁻", "spin": "singlet", "shape": "square pyramidal", "donors": {"Cl": 3, "H₂O": 1, "OH": 1}, "free_energy_kJ_per_mol": 7}]}, "its_clusters_with_outer_waters": [{"hydrogen_bonds_given_to_the_outer_waters": 1, "hydrogen_bonds_taken_from_them": 6, "ωB97M-V_charge_on_them_e": -0.23, "B3LYP-D4_bonds_to_the_centre_Å": {"Cl": [2.443, 2.679, 2.68], "OH": [2.011]}, "ωB97M-V_chemical_potential_less_that_with_no_outer_waters_kJ_per_mol": 7.3}]}, {"species": "Cl⁻", "spin": "singlet", "ωB97M-V_most_negative_donor's_charge_e": -1.0, "ωB97M-V_levels_eV": {"highest filled": -8.9, "lowest empty": 2.17}, "ωB97M-V_dipole_D": 0.0, "ωB97M-V_SMD_solvation_energy_kJ_per_mol": -269.7, "CCSD_T1_diagnostic": 0.0066, "B3LYP-D4_zero_point_energy_kJ_per_mol": 0.0, "symmetry_number": 1, "its_clusters_with_outer_waters": [{"hydrogen_bonds_given_to_the_outer_waters": 0, "hydrogen_bonds_taken_from_them": 4, "ωB97M-V_charge_on_them_e": -0.25, "ωB97M-V_chemical_potential_less_that_with_no_outer_waters_kJ_per_mol": -32.2}, {"hydrogen_bonds_given_to_the_outer_waters": 0, "hydrogen_bonds_taken_from_them": 4, "ωB97M-V_charge_on_them_e": -0.27, "ωB97M-V_chemical_potential_less_that_with_no_outer_waters_kJ_per_mol": -30.5}, {"hydrogen_bonds_given_to_the_outer_waters": 0, "hydrogen_bonds_taken_from_them": 4, "ωB97M-V_charge_on_them_e": -0.26, "ωB97M-V_chemical_potential_less_that_with_no_outer_waters_kJ_per_mol": -31.9}]}, {"species": "[SbCl₄(H₂O)]⁻", "spin": "singlet", "coordination_number": 5, "shape": "distorted square pyramidal", "opposite_each_other": ["Cl and Cl", "Cl and H₂O"], "bonds_to_the_centre": [{"donor": "Cl", "B3LYP-D4_lengths_Å": [2.447, 2.503, 2.658, 2.661], "ωB97M-V_bond_orders": [0.75, 0.67, 0.47, 0.47]}, {"donor": "H₂O", "B3LYP-D4_lengths_Å": [2.708], "ωB97M-V_bond_orders": [0.12]}], "ωB97M-V_charges_e": {"Sb": 1.24, "Cl, on average": -0.58, "H₂O": 0.08}, "most_positive_proton": {"on": "O", "ωB97M-V_charge_e": 0.422, "B3LYP-D4_bond_length_Å": 0.971}, "ωB97M-V_levels_eV": {"highest filled": -8.723, "lowest empty": 0.324}, "ωB97M-V_dipole_D": 7.81, "ωB97M-V_SMD_solvation_energy_kJ_per_mol": -233.5, "CCSD_T1_diagnostic": 0.0123, "B3LYP-D4_zero_point_energy_kJ_per_mol": 70.0, "symmetry_number": 1, "searched": {"relaxations by the learned potential": 352, "constitutions ranked by DFT": 9, "forms that DFT began to relax": 12}, "other_forms": [{"form": "[SbCl₄]⁻", "spin": "singlet", "shape": "seesaw", "donors": {"Cl": 4}, "free_energy_above_it_with_no_outer_waters_kJ_per_mol": {"ωB97M-V": -10.6, "PBE0-D3(BJ)": -10.6, "r²SCAN-D4": -7.9, "LC-ωPBE-D3(BJ)": -13.6}}], "B3LYP-D4_harmonic_wavenumbers_cm⁻¹": "54 64 68 76 95 104 126 130 139 157 203 253 296 363 428 1572 3750 3829", "B3LYP-D4_atoms_Å": "Sb 0.000 0.000 0.000; Cl -0.177 -2.435 -0.168; Cl 1.549 0.136 -1.962; Cl -2.128 0.229 -1.577; Cl 2.036 -0.300 1.686; O -1.695 -0.477 2.057; H -2.070 0.381 2.313; H -2.459 -0.997 1.758", "forms_compared_with_outer_waters": {"about": "Each is from its own search, and as DFT left it. Their free energies are by ωB97M-V and the learned potential's vibrations, and are unsure by about 10 kJ/mol. ", "forms": [{"form": "[SbCl₄(H₂O)]⁻", "spin": "singlet", "shape": "square pyramidal", "donors": {"Cl": 4, "H₂O": 1}, "free_energy_kJ_per_mol": 0}, {"form": "[SbCl₄]⁻", "spin": "singlet", "shape": "seesaw", "donors": {"Cl": 4}, "free_energy_kJ_per_mol": 8}]}, "its_clusters_with_outer_waters": [{"hydrogen_bonds_given_to_the_outer_waters": 2, "hydrogen_bonds_taken_from_them": 6, "ωB97M-V_charge_on_them_e": -0.12, "B3LYP-D4_bonds_to_the_centre_Å": {"Cl": [2.437, 2.511, 2.573, 2.895], "H₂O": [2.606]}, "ωB97M-V_chemical_potential_less_that_with_no_outer_waters_kJ_per_mol": 8.3}], "the_first_cluster's_B3LYP-D4_atoms_Å": "Sb 0.000 0.000 0.000; Cl -1.388 -1.774 0.931; Cl 0.940 -1.566 -1.723; Cl -1.870 0.730 -1.609; Cl 2.114 -0.713 1.845; O -1.179 1.384 1.868; H -0.707 2.246 1.719; H -2.132 1.523 1.644; O 1.503 2.697 -1.183; H 0.984 2.712 -2.001; H 2.072 3.513 -1.196; O 2.691 2.876 5.378; H 2.553 3.813 5.581; H 1.891 2.411 5.737; O -0.209 0.023 4.052; H -0.650 0.549 3.344; H 0.567 -0.349 3.594; O 0.464 3.448 1.307; H 1.214 3.114 1.865; H 0.709 3.160 0.398; O 4.550 3.090 0.845; H 3.926 2.954 1.594; H 4.370 2.305 0.278; O 2.570 2.433 2.699; H 2.618 2.588 3.678; H 2.484 1.468 2.580; O -3.747 1.544 0.943; H -4.140 2.430 0.895; H -3.451 1.353 0.033; O 0.540 1.450 6.240; H -0.220 1.995 6.497; H 0.239 0.951 5.436; O 3.140 4.830 -0.803; H 2.556 5.358 -0.211; H 3.702 4.298 -0.189; O 2.033 -3.899 1.192; H 2.177 -4.333 2.046; H 2.046 -2.945 1.401; O 3.609 0.925 -0.661; H 2.811 1.443 -0.915; H 3.296 0.336 0.049; O 1.272 6.057 0.889; H 1.644 6.415 1.709; H 0.915 5.169 1.135"}], "run_times": ["a search by a learned potential (OrbMol-v2, with a cheap continuum), with single points by B3LYP-D4 in C-PCM water in PySCF, 3 runs (3 to 11 atoms): 18 to 134 s each on 8 vCPUs (AMD EPYC).", "relaxation of the likeliest forms by B3LYP-D4 in C-PCM water, in PySCF, 4 runs (8 to 11 atoms): 75 to 237 s each on 8 vCPUs (AMD EPYC, Intel Xeon).", "a search by a learned potential (OrbMol-v2, with a cheap continuum), with single points and forces by B3LYP-D4 in C-PCM water in PySCF, 2 runs (9 to 11 atoms): 93 to 94 s each on 8 vCPUs (AMD EPYC).", "relaxation of the likeliest forms by B3LYP-D4 in C-PCM water, in PySCF (3 atoms): 17 s on 4 vCPUs (AMD EPYC).", "vibrations by B3LYP-D4 in C-PCM water, in PySCF, 5 runs (3 to 9 atoms): 5 to 214 s each on 4 vCPUs (AMD EPYC, Intel Xeon).", "def2-TZVPD single points in PySCF, in four functionals in SMD water, and in ωB97M-V also in C-PCM and a vacuum, 11 runs (1 to 9 atoms): 9 to 205 s each on 4 vCPUs (AMD EPYC, Intel Xeon).", "a search of outer waters by a learned potential (OrbMol-v2, with a cheap continuum), 7 runs (37 to 45 atoms): 419 to 842 s each on 32 vCPUs (AMD EPYC, Intel Xeon).", "relaxation with outer waters by B3LYP-D4 in C-PCM water, in PySCF, 7 runs (37 to 45 atoms): 310 to 744 s each on 16 vCPUs (AMD EPYC, Intel Xeon).", "def2-TZVPD single points in PySCF, in three functionals in SMD water, 4 runs (41 to 45 atoms): 699 to 769 s each on 16 vCPUs (AMD EPYC, Intel Xeon).", "vibrations with outer waters by B3LYP-D4 in C-PCM water, in PySCF, 6 runs (37 to 44 atoms): 642 to 1,843 s each on 32 vCPUs (AMD EPYC).", "single point by B3LYP-D4 in C-PCM water, in PySCF (1 atoms): 11 s on 4 vCPUs (AMD EPYC).", "def2-TZVPD single points in PySCF, in three functionals in SMD water, 3 runs (37 atoms): 535 to 639 s each on 8 vCPUs (AMD EPYC, Intel Xeon)."]}